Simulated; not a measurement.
{"formula": "Fe6Ge2Si", "space_group": "P-62m", "property": "shifts of the vibrations at Γ with pressure", "method": {"name": "harmonic modes at Γ, from force constants by displacements in r²SCAN, in cells with 2% less and more volume, with the shape and atoms relaxed, in the same magnetic order", "program": "The DFT code, with our own scripts for the modes and their slopes", "known_error": "In our only test on a metal, Sb, the slope was nearly twice the measured one, while in 14 insulators without moments, half of 62 measured slopes, all under 10 cm⁻¹ per GPa, were met within 0.4."}, "notes": ["A Grüneisen parameter is −d ln ν/d ln V, and a slope is that times the frequency over the bulk modulus, both at zero pressure and 0 K.", "In our tests, two codes' Grüneisen parameters differed by up to 0.15 for lines above 170 cm⁻¹, and mostly by up to 0.4 for those from 90 to 150, and none under 90 was compared. For a line near 90 cm⁻¹ that pressure softens fast, they were −5.9 and −4.4.", "In our tests on 20 non-magnetic metals in r²SCAN, 1.5 times the k-points along each axis changed the highest line's Grüneisen parameter by 3% or less in 18, and by 10 and 14% in the other two.", "The k-points can move a metal's low modes far: in our tests a denser mesh raised one by half in one metal, and made a large imaginary one real in another.", "The remaining notes are on the crystal's structure and ground state.", "r²SCAN puts the magnetic metals Cr, Fe and Co too low in energy beside many of their compounds, so one that has been made can seem unstable, most of all where that element is among its competing phases.", "r²SCAN can give a metal moments that are too large, or that the real one lacks, and can choose the wrong order."], "caution": "Some of these results are doubtful; see the notes after them.", "structure": {"cell": {"a": 6.446, "c": 3.04}, "sites": [["Fe", "3f", 0.262, 0, 0], ["Fe", "3g", 0.6151, 0, 0.5], ["Ge", "2c", "1/3", "2/3", 0], ["Si", "1b", 0, 0, 0.5]], "relaxed_in": "r²SCAN", "starting_structure": "a calculated one from the Open Quantum Materials Database"}, "values": {"highest_mode_slope_cm-1_per_GPa": 3.0, "highest_mode_gruneisen_parameter": 1.16, "least_gruneisen_parameter_of_modes_from_50_cm-1": 1.0, "modes": [{"frequency_cm-1": 74, "symmetry": "E′", "allowed_in": "Raman and infrared", "gruneisen_parameter": 1.0, "slope_cm-1_per_GPa": 0.4, "kinetic_energy_and_motion": "Fe 77%, Ge 17%"}, {"frequency_cm-1": 102, "symmetry": "A2″", "allowed_in": "infrared", "gruneisen_parameter": 2.9, "slope_cm-1_per_GPa": 1.7, "kinetic_energy_and_motion": "Fe 63%, Ge 29%"}, {"frequency_cm-1": 150, "symmetry": "E′", "allowed_in": "Raman and infrared", "gruneisen_parameter": 1.0, "slope_cm-1_per_GPa": 0.9, "kinetic_energy_and_motion": "Fe 47%, Ge 46%"}, {"frequency_cm-1": 151, "symmetry": "A1″", "allowed_in": "neither Raman nor infrared", "gruneisen_parameter": 1.4, "slope_cm-1_per_GPa": 1.2, "kinetic_energy_and_motion": "Ge 100%; stretches Fe–Ge"}, {"frequency_cm-1": 168, "symmetry": "A2′", "allowed_in": "neither Raman nor infrared", "gruneisen_parameter": 3.3, "slope_cm-1_per_GPa": 3.2, "kinetic_energy_and_motion": "Fe 100%; stretches Fe–Ge"}, {"frequency_cm-1": 170, "symmetry": "E″", "allowed_in": "Raman", "gruneisen_parameter": 2.58, "slope_cm-1_per_GPa": 2.5, "kinetic_energy_and_motion": "Fe 100%"}, {"frequency_cm-1": 196, "symmetry": "A1′", "allowed_in": "Raman", "gruneisen_parameter": 2.26, "slope_cm-1_per_GPa": 2.6, "kinetic_energy_and_motion": "Fe 100%"}, {"frequency_cm-1": 200, "symmetry": "E″", "allowed_in": "Raman", "gruneisen_parameter": 1.61, "slope_cm-1_per_GPa": 1.9, "kinetic_energy_and_motion": "Fe 100%"}, {"frequency_cm-1": 208, "symmetry": "E′", "allowed_in": "Raman and infrared", "gruneisen_parameter": 2.91, "slope_cm-1_per_GPa": 3.5, "kinetic_energy_and_motion": "Fe 90%; stretches Fe–Ge"}, {"frequency_cm-1": 214, "symmetry": "A2″", "allowed_in": "infrared", "gruneisen_parameter": 2.02, "slope_cm-1_per_GPa": 2.5, "kinetic_energy_and_motion": "Fe 58%, Ge 42%; stretches Fe–Ge"}, {"frequency_cm-1": 230, "symmetry": "A2′", "allowed_in": "neither Raman nor infrared", "gruneisen_parameter": 2.61, "slope_cm-1_per_GPa": 3.5, "kinetic_energy_and_motion": "Fe 100%"}, {"frequency_cm-1": 270, "symmetry": "A1′", "allowed_in": "Raman", "gruneisen_parameter": 1.37, "slope_cm-1_per_GPa": 2.1, "kinetic_energy_and_motion": "Fe 100%"}, {"frequency_cm-1": 278, "symmetry": "E′", "allowed_in": "Raman and infrared", "gruneisen_parameter": 2.06, "slope_cm-1_per_GPa": 3.3, "kinetic_energy_and_motion": "Ge 53%, Fe 45%; stretches Fe–Ge"}, {"frequency_cm-1": 291, "symmetry": "E′", "allowed_in": "Raman and infrared", "gruneisen_parameter": 1.7, "slope_cm-1_per_GPa": 2.9, "kinetic_energy_and_motion": "Fe 52%, Ge 46%; stretches Fe–Ge"}, {"frequency_cm-1": 421, "symmetry": "E′", "allowed_in": "Raman and infrared", "gruneisen_parameter": 1.44, "slope_cm-1_per_GPa": 3.5, "kinetic_energy_and_motion": "Si 77%, Fe 23%; stretches Fe–Si"}, {"frequency_cm-1": 444, "symmetry": "A2″", "allowed_in": "infrared", "gruneisen_parameter": 1.16, "slope_cm-1_per_GPa": 3.0, "kinetic_energy_and_motion": "Si 86%; stretches Fe–Si"}], "bulk_modulus_GPa": 172, "percent_change_of_axes_for_1_percent_of_volume": {"a": 0.25, "c": 0.51}}, "ground_state": {"method": "r²SCAN", "program": "dft", "energy_above_hull_meV_per_atom": 53, "magnetic_order": "ferromagnetic"}, "notes_on_the_results": {"notes": ["If it's really a metal, free electrons largely hide the infrared lines.", "A separate calculation of its harmonic spectrum, by frozen waves, found no imaginary mode at its own wavevectors."]}, "run_times": {"this_property": ["r²SCAN relaxation in a fixed cell, 5 runs (9 atoms, 1,024 k-points, spin-polarised): from 18 s (1 step) to 36 s (4 steps) on 16 vCPUs (AMD EPYC), summing to 2.1 min.", "r²SCAN finite-difference Γ-point phonons with their ground state, 3 runs (9 atoms, 1,024 k-points, spin-polarised): 11 to 16 min each on 16 vCPUs, summing to 40 min.", "Together these used 11 vCPU-hours."]}}